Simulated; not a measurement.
{"property": "formation energy and charge levels of a defect in a 2D semiconductor or insulator", "host": "monolayer arsenene (buckled honeycomb)", "formula": "As", "defect": "Cl on a site of As", "symbol": "Cl_As", "series": ["Atoms on a site of As, in monolayer arsenene, with what is put in changing", "Monolayers with Cl on the site of an atom, with the host changing"], "method": "Plane-wave PAW DFT in our DFT code, on a free-standing monolayer that repeats only in its plane, with no symmetry and no vibrations. r²SCAN+rVV10 made 80 rough relaxations in a cell of 32 sites at one k-point, from different sites, remade bonds, random moves and net spins, and from the lowest neutral shapes among 120 relaxations in the learned potential PET-MAD and in another. r²SCAN+rVV10 relaxed the lowest few at each charge in the main cell of 72 sites at Γ, and HSE06, which has no dispersion here, relaxed the lowest few of those, and each charge's shape at the next. r²SCAN+rVV10 also tried HSE06's lowest. rev-vdW-DF2 relaxed only r²SCAN+rVV10's lowest, or failing that HSE06's. Each of these three functionals has its own lattice, which is held. Forces were brought under 0.025 eV/Å. The charges from −2 to +2 were tried. The screened hybrid is a single point on HSE06's structure. It is r²SCAN with a share of exact exchange that follows the sheet's calculated screening, from 8% at short range to 100% at long range. Spin–orbit coupling is only in the values that name it, which are single points with any moment along the normal. Each listed charge's lowest state in the main cell was tested by our DFT code's search for lower electronic states. A charged cell is corrected to a lone defect by our own form of the dielectric-slab correction (after Komsa and others, Phys. Rev. X 4, 031044), with r²SCAN+rVV10's static polarisabilities and the far atoms' potentials. The large cell has 162 sites.", "lab_check_and_known_error": "This kind missed its lab check for levels, sites and ionisation energies, and passed it for the type of doping. The levels were measured by tunnelling in Mo and W dichalcogenides on substrates, while these sheets are free, and are themselves uncertain by 0.1 to 0.35 eV. With spin–orbit shifts added, HSE06's one-electron levels missed 21 measured depths by 0.30 eV on average (14% of the gap, against a mark of 10%), mostly by being shallower, and ordered 87% of clearly different pairs rightly. Its charge transition levels missed 12 by 0.29 eV (15%), the screened hybrid's by 0.27 (14%), and both ordered only 55% rightly. HSE06 had the measured type of doping in 24 of 26 cases, and the site, shape or spin in 10 of 14, some of them measured on thicker crystals, and two hosts' ionisation energies missed by 3% on average. Before doubtful measurements were set aside those were 25 of 29, 10 of 15 and, for three hosts, 6%. No formation energy was checked against a measurement. In r²SCAN+rVV10, and mostly in Mo and W dichalcogenides, a cell about twice as large moved formation energies and levels by 0.02 eV on average (under 1% of the mean energy or gap), though a shallow carrier's can move by 0.2. In that functional VASP repeated 49 formation energies to 0.02 eV on average (0.7% of their mean size), and 99 levels to under 0.01 eV (0.3% of the gap). In 59 cases from across this kind, a search with three times the starts found an HSE06 state that was over 0.1 eV lower (4% of a typical gap) at 10 of 195 charges, by up to 0.85 eV, though at none in a Mo or W dichalcogenide.", "definitions": "A defect counts as named while its guests stay near their sites and no other atom leaves its own by most of a bond. Other defects of the same atoms, such as swaps, weren't searched in full. Charge transition levels are thermodynamic, between the lowest shapes and spins found at each charge, and include the weakly screened energy of charging a sheet in vacuum. Of the band gaps, only the screened hybrid's and G₀W₀'s have that energy too, so a level just beyond another method's edge (a negative depth) can be inside a free sheet's gap. The screened hybrid's depths can be a few tenths of an eV too large, as its gap is mostly wider than G₀W₀'s and lacks spin–orbit coupling. A substrate or a dielectric would narrow the gap, and make donors and acceptors shallower. A carrier spreads over the cell if its mean weight on the outer half of the atoms is over 60% of that on all. A charge that is only such a carrier isn't counted, and a method that doesn't hold a charge has no value for its levels. A defect that is positive at mid-gap acts as a donor, and one that is negative as an acceptor, while a neutral one may still be a deep trap. There two charges are given where a level lies within 0.1 eV, and a neutral defect's spread carrier counts as given up. The screening length is 2π times the in-plane polarisability. One-electron levels are Kohn–Sham eigenvalues above that method's valence band, aligned by the far atoms with no charge correction. They're among the ten bands on either side of the last filled one, less those that spread over the cell. Without spin or spin–orbit coupling each holds two electrons. HSE06's solid reservoirs have r²SCAN+rVV10's cells, which are scaled to its own minimum unless they hold layers, chains or molecules. In a limit that is rich in one of the host's elements, the monolayer sets the other's, and no further compound is considered. A method in which the monolayer is unstable against its elements has no such limits. Heights count from the bent sheet, and nearest atoms are in Å from the defect's middle, with z along the normal. Moments are Hirshfeld's. A small v is a vacancy.", "notes": ["In HSE06 and r²SCAN+rVV10 neutral Cl_As is metastable, since the same atoms are lower as another defect, which is described at the end. No barrier between them was calculated, and no other neutral value is of that form.", "Cl_As(+1) is counted, in r²SCAN+rVV10 and the runs that start from it, with another shape. There: One Cl lies 1.26 Å outwards and 0.63 Å sideways from a site of As, with 1 As at 2.22 Å. From it, that site's other neighbours are 2 As at 3.82 Å. The sheet bends by 0.3 Å across the cell.", "In r²SCAN+rVV10 the level to the charge +2 lies well inside the valence band, and isn't listed.", "In HSE06 the level to the charge -2 lies well inside the conduction band, and isn't listed."], "host_values": {"lattice_constants_Å": {"HSE06": [3.566], "r²SCAN+rVV10": [3.562], "rev-vdW-DF2": [3.593]}, "bonds_in_HSE06_Å": {"As–As": [2.47]}, "band_gap_eV": {"HSE06": 2.27, "screened hybrid": 3.08, "r²SCAN+rVV10": 1.92, "rev-vdW-DF2": 1.56, "r²SCAN+rVV10 with spin–orbit coupling": 1.8, "G₀W₀ from r²SCAN, on HSE06's structure": 3.05}, "valence_band_from_the_vacuum_eV": {"HSE06": -5.86, "screened hybrid": -6.29, "r²SCAN+rVV10": -5.67, "rev-vdW-DF2": -5.49, "r²SCAN+rVV10 with spin–orbit coupling": -5.54}, "static_screening_length_in_r²SCAN+rVV10_Å": 25.6}, "formation_energy_when_neutral_eV": {"caution": "Some of these results are doubtful; see the notes after them.", "from Cl₂ gas and solid As (R-3m)": {"HSE06": 0.71, "r²SCAN+rVV10": 0.37, "rev-vdW-DF2": 0.17, "r²SCAN+rVV10 in the large cell": 0.46}, "with As from the monolayer itself": {"HSE06": 0.68, "r²SCAN+rVV10": 0.46, "rev-vdW-DF2": 0.29}, "notes_on_the_results": {"caution": ["The defect overlaps its images, so this value depends on the cell's size. In r²SCAN+rVV10 it moves by +0.25 eV from Γ to the zone's boundary. At the charge 0 the same atoms were 0.1 eV lower as another defect, in HSE06, which isn't counted."]}}, "charge_with_the_Fermi_level_at_mid_gap": {"HSE06": "0", "screened hybrid": "0", "r²SCAN+rVV10": "0", "rev-vdW-DF2": "0"}, "charges_stable_within_the_gap": {"HSE06": [0, -1], "screened hybrid": [1, 0, -1]}, "charge_transition_levels": [{"transition": "(+1/0)", "caution": "Some of these results are doubtful; see the notes after them.", "from_the_vacuum_eV": {"HSE06": -5.99, "screened hybrid": -6.04, "r²SCAN+rVV10": -5.91, "rev-vdW-DF2": -5.82, "r²SCAN+rVV10 with spin–orbit coupling": -5.89, "r²SCAN+rVV10 in the large cell": -5.99}, "above_the_valence_band_eV": {"HSE06": -0.14, "screened hybrid": 0.25, "r²SCAN+rVV10": -0.25, "rev-vdW-DF2": -0.32, "r²SCAN+rVV10 with spin–orbit coupling": -0.34, "r²SCAN+rVV10 in the large cell": -0.32}, "below_the_conduction_band_eV": {"HSE06": 2.41, "screened hybrid": 2.83, "r²SCAN+rVV10": 2.16, "rev-vdW-DF2": 1.89, "r²SCAN+rVV10 with spin–orbit coupling": 2.14, "r²SCAN+rVV10 in the large cell": 2.24}, "notes_on_the_results": {"caution": ["The defect overlaps its images, so this value depends on the cell's size. In r²SCAN+rVV10 it moves by -0.15 eV from Γ to the zone's boundary. At the charge +1, r²SCAN+rVV10 has another shape or spin than HSE06, and rev-vdW-DF2 starts from that. At the charge 0 the same atoms were 0.1 eV lower as another defect, in HSE06, which isn't counted."]}}, {"transition": "(0/-1)", "caution": "Some of these results are doubtful; see the notes after them.", "from_the_vacuum_eV": {"HSE06": -4.03, "screened hybrid": -4.13, "r²SCAN+rVV10": -4.06, "rev-vdW-DF2": -4.01, "r²SCAN+rVV10 with spin–orbit coupling": -4.06, "r²SCAN+rVV10 in the large cell": -4.07}, "above_the_valence_band_eV": {"HSE06": 1.82, "screened hybrid": 2.17, "r²SCAN+rVV10": 1.6, "rev-vdW-DF2": 1.48, "r²SCAN+rVV10 with spin–orbit coupling": 1.48, "r²SCAN+rVV10 in the large cell": 1.6}, "below_the_conduction_band_eV": {"HSE06": 0.45, "screened hybrid": 0.92, "r²SCAN+rVV10": 0.31, "rev-vdW-DF2": 0.09, "r²SCAN+rVV10 with spin–orbit coupling": 0.31, "r²SCAN+rVV10 in the large cell": 0.32}, "notes_on_the_results": {"caution": ["At the charge 0 the same atoms were 0.1 eV lower as another defect, in HSE06, which isn't counted."]}}], "agreement_of_the_methods": "HSE06, r²SCAN+rVV10 and rev-vdW-DF2 agree on the sign of the formation energy from the elements, and span 0.54 eV, or 76% of the largest. HSE06, screened hybrid, r²SCAN+rVV10 and rev-vdW-DF2 agree on its charge at mid-gap. From the vacuum, the 4 functionals' (+1/0) levels span 0.22 eV, or 10% of HSE06's gap. From the vacuum, the 4 functionals' (0/-1) levels span 0.12 eV, or 5% of HSE06's gap.", "states": [{"charge": 1, "method": "HSE06", "net_spin_μB": 1, "structure": "One Cl lies 1.13 Å outwards and 0.56 Å sideways from a site of As, with 1 As at 2.22 Å. From it, that site's other neighbours are 2 As at 3.79 and 3.90 Å. Of the host's atoms, these have drawn together: As–As from 3.57 to 2.70 Å. The sheet bends by 0.4 Å across the cell.", "largest_moments_μB": ["As 0.64", "As 0.05"], "Bader_charges_e": ["Cl -0.52"], "one_electron_levels_in_the_gap_eV": {"HSE06": ["0.07: up, filled, 100% on As", "0.87: up, empty, 100% on As", "0.80: down, empty, 99% on As", "1.56: down, empty, 98% on As"], "r²SCAN+rVV10 with spin–orbit coupling": ["0.35: empty", "0.40: empty", "0.92: empty"]}, "charge_correction_eV": 0.69, "nearest_atoms": ["Cl 0.00 0.28 2.09", "As 0.05 1.57 0.28", "As -1.88 -1.34 -0.77", "As 2.36 -1.35 -0.56", "As 1.86 2.96 1.23", "As -1.91 2.89 1.04", "As -1.74 -3.32 0.62", "As -3.57 -0.33 0.68", "As 3.54 -0.24 1.23", "As 1.85 -3.35 0.76"], "next_states_found": [{"higher_by_eV": {"HSE06": 0.01}, "net_spin_μB": 1, "structure": "One Cl lies 1.35 Å outwards and 0.73 Å sideways from a site of As, with 1 As at 2.21 Å. From it, that site's other neighbours are 2 As at 3.91 and 3.93 Å. The sheet bends by 0.3 Å across the cell."}, {"higher_by_eV": {"HSE06": 0.03}, "net_spin_μB": 1, "structure": "One Cl lies 0.30 Å outwards and 0.33 Å sideways from a site of As, with 2 As at 2.41 Å. From it, that site's other neighbours are 1 As at 3.46 Å. The sheet bends by 0.3 Å across the cell."}]}, {"charge": 0, "method": "HSE06", "net_spin_μB": 0, "structure": "One Cl lies 1.42 Å outwards and 0.82 Å sideways from a site of As, with 1 As at 2.22 Å. From it, that site's other neighbours are 2 As at 3.88 Å. Around a taken site of As, As–As has closed from 3.57 to 2.78 Å. The sheet bends by 0.5 Å across the cell.", "Bader_charges_e": ["Cl -0.52"], "one_electron_levels_in_the_gap_eV": {"HSE06": ["1.85: empty, 99% on As"], "r²SCAN+rVV10 with spin–orbit coupling": ["1.31 (×2): empty"]}, "nearest_atoms": ["Cl 0.00 0.41 2.46", "As 0.00 1.59 0.58", "As 1.39 -1.49 -0.64", "As -1.39 -1.49 -0.64", "As 3.21 -0.49 0.87", "As -3.21 -0.49 0.86", "As 1.93 2.93 1.32", "As -1.93 2.93 1.31", "As -1.69 -3.57 0.61", "As 1.70 -3.57 0.61"], "next_states_found": [{"higher_by_eV": {"HSE06": 0.18}, "net_spin_μB": 2, "structure": "One Cl lies 1.18 Å outwards and 0.54 Å sideways from a site of As, with 1 As at 2.22 Å. From it, that site's other neighbours are 2 As at 3.81 Å. The sheet bends by 0.3 Å across the cell."}]}, {"charge": -1, "method": "HSE06", "net_spin_μB": 1, "structure": "One Cl lies 1.31 Å outwards and 0.66 Å sideways from a site of As, with 1 As at 2.22 Å. From it, that site's other neighbours are 2 As at 3.90 Å. The sheet bends by 0.4 Å across the cell.", "largest_moments_μB": ["As 0.36", "As 0.36"], "Bader_charges_e": ["Cl -0.53"], "one_electron_levels_in_the_gap_eV": {"HSE06": ["0.44: up, filled, 99% on As", "1.03: up, filled, 99% on As", "1.05: down, filled, 99% on As", "1.99: down, empty, 99% on As"], "r²SCAN+rVV10 with spin–orbit coupling": ["0.37: filled", "0.80: filled", "0.92: filled", "1.53: empty"]}, "charge_correction_eV": 0.73, "nearest_atoms": ["Cl 0.00 0.33 2.29", "As 0.00 1.51 0.41", "As -1.82 -1.37 -0.71", "As 1.81 -1.37 -0.72", "As 1.90 2.88 1.23", "As -1.90 2.88 1.23", "As -3.45 -0.41 0.85", "As 3.45 -0.41 0.84", "As 1.75 -3.38 0.63", "As -1.76 -3.38 0.64"]}], "lowest_neutral_shapes_of_the_search": [{"method": "r²SCAN+rVV10, roughly, in the small cell", "above_the_lowest_eV": 0.0, "net_spin_μB": 0, "structure": "One Cl lies 1.36 Å outwards and 0.78 Å sideways from a site of As, with 1 As at 2.23 Å. From it, that site's other neighbours are 2 As at 3.83 Å. Around a taken site of As, As–As has closed from 3.56 to 3.03 Å. The sheet bends by 0.2 Å across the cell."}, {"method": "r²SCAN+rVV10, roughly, in the small cell", "above_the_lowest_eV": 0.31, "net_spin_μB": 0, "structure": "One Cl lies 1.26 Å outwards and 0.78 Å sideways from a site of As, with 1 As at 2.23 Å. From it, that site's other neighbours are 2 As at 3.69 and 3.71 Å. Of the host's atoms, these have drawn together: As–As from 3.56 to 2.72 Å. The sheet bends by 0.3 Å across the cell."}], "the_same_neutral_atoms_as_another_defect": {"lower_by_eV": {"HSE06": 0.14, "r²SCAN+rVV10": 0.11}, "method": "HSE06", "net_spin_μB": 0, "structure": "One Cl lies 2.10 Å beyond the sheet's outer plane of atoms, leaning from its nearest atom, with 1 As at 2.21 Å. A site of As is empty, and around it As–As is 2.78 and 3.55 (×2) Å, against 3.57 Å in the perfect sheet. The sheet bends by 0.4 Å across the cell."}, "run_times": ["r²SCAN+rVV10 single point in our DFT code (32 atoms): 14 s on 4 vCPUs (AMD EPYC).", "r²SCAN+rVV10 rough relaxations of the search, up to eight in turn, in our DFT code, 18 runs (32 atoms): 50 to 1,121 s each on 4 vCPUs (AMD EPYC, Intel Xeon).", "relaxations with a learned potential, and not DFT (32 atoms): 10 s on one shared H100.", "relaxations with the learned potential PET-MAD, and not DFT (32 atoms): 75 s on 16 vCPUs (Intel Xeon).", "r²SCAN+rVV10 single point in our DFT code, 6 runs (72 atoms): 25 to 77 s each on 16 vCPUs (AMD EPYC, Intel Xeon).", "r²SCAN+rVV10 relaxation in our DFT code, 14 runs (72 atoms): 58 to 469 s each on 16 vCPUs (AMD EPYC, AMD EPYC 9755, Intel Xeon).", "HSE06 single point in our DFT code (72 atoms): 18 s on one H200.", "HSE06 relaxation in our DFT code, 16 runs (72 atoms): 10 to 27 s each on one H200.", "HSE06 relaxation in our DFT code (72 atoms): 243 s on 16 vCPUs (Intel Xeon).", "r²SCAN+rVV10 search for a lower electronic state in our DFT code, 5 runs (72 atoms): 118 to 310 s each on 16 vCPUs (AMD EPYC, Intel Xeon).", "HSE06 search for a lower electronic state in our DFT code, 5 runs (72 atoms): 21 to 36 s each on one H200.", "HSE06 search for a lower electronic state in our DFT code (72 atoms): 575 s on 16 vCPUs (AMD EPYC).", "screened hybrid single point in our DFT code (72 atoms): 23 s on one H200.", "screened hybrid single point with a search for a lower electronic state in our DFT code, 4 runs (72 atoms): 27 to 60 s each on one H200.", "rev-vdW-DF2 single point in our DFT code (72 atoms): 17 s on 16 vCPUs (AMD EPYC).", "rev-vdW-DF2 relaxation with a search for a lower electronic state in our DFT code, 4 runs (72 atoms): 53 to 295 s each on 16 vCPUs (AMD EPYC, Intel Xeon).", "r²SCAN+rVV10 spin–orbit single point in our DFT code (72 atoms): 10 s on one H200.", "r²SCAN+rVV10 spin–orbit single point with a search for a lower electronic state in our DFT code, 4 runs (72 atoms): 9 to 19 s each on one H200.", "r²SCAN+rVV10 single point in our DFT code (162 atoms): 10 s on one H200.", "r²SCAN+rVV10 relaxation in our DFT code, 4 runs (162 atoms): 21 to 34 s each on one H200."]}